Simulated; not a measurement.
{"formula": "ZnHfF6", "space_group": "R-3", "property": "relaxed structure and formation energy", "method": {"name": "r²SCAN", "program": "dft", "known_error": "On oxides and halides in our tests, it missed measured formation enthalpies by 0.07 eV per atom and volumes by 1% on average. Its competing phases and elements may have used any of our builds. Put on one zero, their energies agreed within 0.13 meV per atom in nine of ten, but about one magnetic run in fifty ended in another state."}, "notes": ["The values with spin–orbit coupling rest on a further run, with no atom moved. All the others leave it out.", "The hull is built from a list of measured and predicted phases of these elements, in the same method. Most of those were relaxed by a learned potential and then loosely by DFT, which in a few left the potential's cell as it was.", "In our tests the cohesive energies of 22 transition metals missed by 0.4 eV per atom on average, and a compound carries its elements' errors in proportion.", "The formation energy is relative to hcp Zn, hcp Hf and F₂ molecules.", "The gap of a halide in r²SCAN is typically 25 to 35% too narrow, by our tests."], "values": {"formation_energy_eV_per_atom": -3.509, "energy_above_hull_meV_per_atom": 10, "cohesive_energy_eV_per_atom": 5.15, "band_gap_eV": 6.89, "gap_is_direct": false, "least_direct_gap_eV": 7.43, "density_g_per_cm3": 5.13, "volume_Å3_per_atom": 14.49, "magnetic_order": "none", "formation_energy_with_spin_orbit_eV_per_atom": -3.507, "band_gap_with_spin_orbit_eV": 6.87, "least_direct_gap_with_spin_orbit_eV": 7.42, "dimensions_of_bonding": 3, "is_polar": false, "nearest_neighbours_Å": {"Hf–F": 2.0, "Zn–F": 2.02}, "neighbours": {"Zn": "6 F at 2.02 Å [ZnF₆ octahedron]", "Hf": "6 F at 2.00 Å [HfF₆ octahedron]", "F": "1 Hf at 2.00 Å and 1 Zn at 2.02 Å (Hf–F–Zn 149°)"}, "shortest_distances_of_other_pairs_Å": {"Zn–Hf": 3.87}, "lowest_mixture_of_other_formulas": [{"formula": "HfF4", "space_group": "P4_2/m", "share_of_atoms": 0.625, "formation_energy_eV_per_atom": -4.076, "structure_is_by_analogy": true}, {"formula": "ZnF2", "space_group": "P4_2/mnm", "share_of_atoms": 0.375, "formation_energy_eV_per_atom": -2.591, "structure_is_from": "the Materials Project"}], "energy_above_that_mixture_meV_per_atom": 10}, "structure": {"cell": {"a": 5.357, "c": 13.991}, "sites": [["Zn", "3a", 0, 0, 0], ["Hf", "3b", 0, 0, 0.5], ["F", "18f", 0.0008, 0.3999, 0.2495]], "relaxed_in": "r²SCAN", "before_relaxation": {"source": "a calculated one, made by putting other elements into a structure from the Materials Project or the Crystallography Open Database and relaxing it with the learned potential PET-OMat", "space_group": "R-3", "cell": {"a": 5.672, "c": 14.024}, "sites": [["Zn", "3a", 0, 0, 0], ["Hf", "3b", 0, 0, 0.5], ["F", "18f", 0.0043, 0.4545, 0.2491]]}}, "notes_on_the_results": {"notes": ["DFT reaches this structure both by itself and after a learned potential has taken the relaxation's first steps. No distortion of lower symmetry was looked for, except any that an order of spins or orbitals brings, so the crystal may be unstable against one.", "Through its 6 F, Zn shares corners with 6 Hf. Through its 6 F, Hf shares corners with 6 Zn.", "The HfF₄ in the mixture lies 6 meV per atom below a measured form, which is in space group C2/c (COD 1539700).", "Another structure of this formula, one built by analogy in space group Fm-3m, lies 5 meV per atom above the crystal, which counts as a tie, and its volume is about 12% larger.", "The relaxed crystal is itself among the listed phases, one built by analogy with a form of ZnTiF₆.", "No moments survive from a start with parallel spins.", "The band gap is indirect, from the zone-boundary point k = (0.5, 0, 0.5) to Γ. The least direct gap lies at Γ. Here k is in the reciprocal axes of the conventional cell."]}, "run_times": {"relaxation_and_ground_state": ["The learned potential PET-MAD, first guess at the structure, which DFT may not use (8 atoms): 13 s on 4 vCPUs (AMD EPYC).", "r²SCAN single point, 4 runs (8 atoms): from 5 s (4×4×4 k-mesh) to 10 s (4×4×4 k-mesh, spin-polarised) on 4 vCPUs, summing to 30 s.", "r²SCAN relaxation, 2 runs (8 atoms): 8 s (98 k-points, 6 steps) and 13 s (4×4×4 k-mesh, 8 steps) on 4 vCPUs (Intel Xeon).", "r²SCAN single point with band energies, 2 runs (8 atoms, 98 k-points): 9 s (bands at 25 k-points) and 14 s (bands at 91 k-points) on 4 vCPUs (Intel Xeon).", "r²SCAN+SOC single point with band energies (8 atoms, 4×4×4 k-mesh, bands at 8 k-points): 13 s on 4 vCPUs (Intel Xeon Platinum 8488C).", "Together these used 6.7 vCPU-minutes."]}}